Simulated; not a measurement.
{"subject": "Segregation of Hf to the coincidence interface of Ru(0001) with O-terminated α-quartz SiO2(0001)", "series": ["Guests at the coincidence interface of Ru(0001) with O-terminated α-quartz SiO2(0001), in which the guest changes", "Hf at the interfaces of Ru (hcp), in which the other material or the faces that meet changes"], "method": "Plane-wave PAW r²SCAN, at a cutoff of 540 eV, with no spin–orbit coupling, zero-point energy or entropy. The periodic cell has 159 sites and one guest for every 0.82 nm² of the interface, 9.8 Å from its images. Its size is fixed, and its second interface, whose atoms are held, is 14.3 Å away across the Ru. The learned potential PET-MAD proposed forms at the interface from 41 starts. r²SCAN relaxed 8 of those forms, mostly the likeliest to be lowest. The perfect crystal, in a cell of 96 sites, was searched likewise. The starts had the guest both on sites and in holes, and an atom that it replaces goes to the perfect crystal. A guest beside a vacancy wasn't tried, and a large one may lie lower there. Nor was it tried on the sites of the SiO2 or inside that, where it may lie lower. Relaxations ran to 0.015 eV/Å, looser than the program's default, on 6 k-points with a Gaussian smearing of 0.25 eV. Each energy is a single point on 31 k-points, at a smearing of 0.15 eV, with a search for lower electronic states, extrapolated to no smearing. In those the program solves a few k-points and interpolates to the rest, which isn't its default, and the search's trials take a coarser mesh. The other cells' meshes are about as dense. The other methods are such single points on r²SCAN's lowest structures, scaled to their own volume of Ru: PBEsol (510 eV, lengths × 0.9954) and RPBE (510 eV, lengths × 1.0116). Neighbours are an element's atoms up to 1.25 times as far as its nearest. A segregation energy is a form's energy less that of the guest's lowest form in the perfect crystal, so a negative one means that the interface binds it. Whether the guest would dissolve or precipitate isn't tested.", "known_errors": "In our tests on 6 cases at interfaces, twice the area moved the lowest segregation energy by 0.04 eV on average (8% of the mean size, and at most 0.11 eV), and the change in the work of separation by 0.07 eV on average (8% of the mean size, and at most 0.18 eV). Harder searches on other potentials found a form over 0.05 eV lower, in the bulk or at the interface, in none of 20 random cases, and on the faces in 4 of 20. None of those tests had a compound wire or SiO2. ", "lab_check": "Too few measurements could be compared to pass or fail our segregation energies at interfaces. Against the only one, a loosely measured enthalpy at Al's interface with Al₂O₃, r²SCAN bound the guest too weakly, by 57% of the measured size.", "clean_interface": {"method": "r²SCAN", "surface_cells_of_wire_and_partner": [13, 4], "angle_between_their_shortest_lattice_vectors_deg": 13.9, "wire_strain_percent": 0, "partner_principal_strains_percent": [-0.9, -0.9], "wire_thickness_A": 14.3, "partner_thickness_A": 11.2, "wire_atoms_in_a_full_layer": 13, "wire_atoms_added_at_the_interface": 0, "wires_outer_layers": [{"atoms": 13, "spacing_from_the_partners_first_layer_A": 1.63}], "pairs_across_the_interface": {"Ru-O": {"shortest_A": 1.97, "within_2.54_A": {"pairs_per_nm2": 19.4, "mean_A": 2.16}}, "Ru-Si": {"shortest_A": 2.73, "within_3.08_A": {"pairs_per_nm2": 4.9, "mean_A": 2.97}}}, "work_of_parting_one_layer_within_the_wire_J_m2": 5.56, "bonds_that_the_partners_bare_face_formed_A": {"O-O": [1.61, 1.61, 1.61, 1.61]}, "found_by": "learned potentials' searches over translations and the number of the wire's atoms, with the lowest forms relaxed in r²SCAN. The orientation and termination were chosen, and the interface was kept sharp."}, "in_the_perfect_crystal": [{"form": "in place of Ru", "r²SCAN": {"site_without_the_guest": {"neighbours": "12 Ru at a mean 2.67 Å", "Voronoi_volume_A3": 13.5}, "guest_to_neighbours_A": {"Ru": [2.71, 2.71, 2.71, 2.71, 2.71, 2.71, 2.76, 2.76, 2.76, 2.76, 2.76, 2.76]}, "guest_Voronoi_volume_A3": 14.4, "largest_move_of_the_host_A": 0.06, "guest_Bader_charge_e": 1.61}}], "at_the_interface": [{"form": "in place of Ru, 0.4 Å from the plane, towards the SiO2 (the roomiest site)", "such_places_per_nm2": 1.21, "r²SCAN": {"site_without_the_guest": {"neighbours": "9 Ru at a mean 2.65 Å and 3 O at a mean 2.99 Å", "Voronoi_volume_A3": 15.0}, "guest_off_that_site_A": 1.25, "guest_to_neighbours_A": {"O": [2.06, 2.07, 2.15, 2.39]}, "guest_Voronoi_volume_A3": 13.8, "largest_move_of_the_host_A": 0.77, "guest_Bader_charge_e": 2.29, "segregation_energy_eV": -3.96}}, {"form": "interstitial, 1.6 Å from the plane, towards the SiO2", "such_places_per_nm2": 1.21, "r²SCAN": {"nearest_site_of_the_clean_cell_A": 1.45, "guest_to_neighbours_A": {"O": [2.07, 2.07, 2.07, 2.29, 2.32], "Ru": [2.56]}, "guest_Voronoi_volume_A3": 12.2, "largest_move_of_the_host_A": 1.12, "guest_Bader_charge_e": 2.36, "segregation_energy_eV": -3.92}}, {"form": "off its site, 0.7 Å from the plane, towards the SiO2, with one Ru site left empty 1.6 Å away", "such_places_per_nm2": 1.21, "r²SCAN": {"site_without_the_guest": {"neighbours": "1 O at a mean 2.13 Å and 9 Ru at a mean 2.66 Å", "Voronoi_volume_A3": 13.9}, "guest_off_that_site_A": 1.58, "guest_to_neighbours_A": {"O": [2.03, 2.06, 2.1, 2.41]}, "guest_Voronoi_volume_A3": 14.3, "largest_move_of_the_host_A": 0.67, "guest_Bader_charge_e": 2.31, "segregation_energy_eV": -3.3}}, {"form": "in place of Ru, 0.2 Å from the plane", "such_places_per_nm2": 1.21, "r²SCAN": {"site_without_the_guest": {"neighbours": "2 O at a mean 2.36 Å and 9 Ru at a mean 2.67 Å", "Voronoi_volume_A3": 13.7}, "guest_off_that_site_A": 0.61, "guest_to_neighbours_A": {"O": [2.05, 2.07], "Ru": [2.72, 2.75, 2.81, 2.88, 2.88, 2.91, 3.07, 3.13, 3.14]}, "guest_Voronoi_volume_A3": 14.6, "largest_move_of_the_host_A": 0.73, "guest_Bader_charge_e": 2.03, "segregation_energy_eV": -3.28}}, {"form": "interstitial, 1.4 Å from the plane, towards the SiO2", "such_places_per_nm2": 1.21, "r²SCAN": {"nearest_site_of_the_clean_cell_A": 1.77, "guest_to_neighbours_A": {"O": [1.95, 2.13, 2.16, 2.29, 2.29], "Ru": [2.58, 2.88, 3.03]}, "guest_Voronoi_volume_A3": 11.8, "largest_move_of_the_host_A": 0.93, "guest_Bader_charge_e": 2.28, "segregation_energy_eV": -3.22}}, {"form": "in place of Ru, 0.7 Å from the plane", "such_places_per_nm2": 1.21, "r²SCAN": {"site_without_the_guest": {"neighbours": "2 O at a mean 2.13 Å and 9 Ru at a mean 2.72 Å", "Voronoi_volume_A3": 12.9}, "guest_off_that_site_A": 0.41, "guest_to_neighbours_A": {"O": [1.97, 2.08]}, "guest_Voronoi_volume_A3": 14.2, "largest_move_of_the_host_A": 0.54, "guest_Bader_charge_e": 2.03, "segregation_energy_eV": -3.19}}, {"form": "in place of Ru, on the plane (the tightest site)", "such_places_per_nm2": 1.21, "r²SCAN": {"site_without_the_guest": {"neighbours": "1 O at a mean 1.97 Å and 9 Ru at a mean 2.64 Å", "Voronoi_volume_A3": 12.4}, "guest_off_that_site_A": 0.85, "guest_to_neighbours_A": {"O": [1.99, 2.18, 2.25]}, "guest_Voronoi_volume_A3": 14.0, "largest_move_of_the_host_A": 0.87, "guest_Bader_charge_e": 2.1, "segregation_energy_eV": -2.95}}], "lowest_form": {"segregation_energy_eV": {"r²SCAN": -3.96, "PBEsol": -3.75, "RPBE": -3.44}, "agreement": "The methods agree on the sign. In r²SCAN, PBEsol and RPBE the interface binds the guest. They span 0.52 eV, or 13% of the largest."}, "cohesion": {"method": "The cell is parted between its two materials by 13 Å of vacuum, with a dipole correction, and relaxed. The change in the work of separation is the guest's energy on the faces less that in its lowest form at the interface (Rice and Wang's measure), so a positive one strengthens it and a negative one embrittles it. This is ideal brittle parting, with no plasticity, and it matters only as far as the guest gathers there. r²SCAN relaxed 1 of the potential's forms on the faces. The two materials stay joined at the cell's second interface.", "lab_check": "This sort missed its lab check, of the sign of a guest's effect on adhesion. With the guest in the lowest form that counted on either face, r²SCAN (in some cases r²SCAN+rVV10) had the right sign in 12 of 13 cases where it lowers a measured adhesion, and in 6 of 11 where it raises one (3 of 11 before we found values on oxides' faces unsound, and stopped counting them). With the guest kept on the wire's face those were 9 of 13 and 9 of 11. Most of the measurements are loose, and a bare face can be far more reactive than a real one.", "doubts": ["The bare oxygen-rich face is far more reactive than a real one, and the lowest way of pairing its oxygens wasn't searched for.", "Some of these results are doubtful; see the notes after them."], "with_the_guest_on_the_face_of_the_wire": {"form": "in place of Ru, 0.3 Å beyond the outermost plane of the face of Ru", "r²SCAN": {"site_without_the_guest": {"neighbours": "9 Ru at a mean 2.66 Å"}, "guest_off_that_site_A": 0.32, "guest_to_neighbours_A": {"Ru": [2.79, 2.79, 2.8, 2.8, 2.8, 2.8, 2.83, 2.83, 2.83]}, "largest_move_of_the_host_A": 0.08, "guest_Bader_charge_e": 1.54, "change_in_work_function_eV": -0.14, "segregation_energy_eV": -1.15}, "change_in_work_of_separation_eV_per_guest": {"r²SCAN": 2.81, "PBEsol": 2.46, "RPBE": 2.4}, "at_this_coverage": {"r²SCAN": {"J_m2": 0.55, "percent_of_the_clean_work": 12.7}}, "agreement": "The methods agree on the sign. In r²SCAN, PBEsol and RPBE it raises the work of this parting, which may not be the easiest. They span 0.41 eV, or 15% of the largest."}, "with_the_guest_on_the_face_of_the_other_material": "No value is given. That parting may be the easier one.", "notes_on_the_results": {"doubts": ["So its faces are metastable, and the value of a guest that disturbs them is unsure by up to about 3.3 eV."]}}, "structure": {"about": "The lowest form at the interface, relaxed in r²SCAN, in Å, from the guest outwards. The interface is normal to z.", "cell": [[9.465, 2.342, 0.0], [-6.761, 7.026, 0.0], [0.334, -0.033, 25.426]], "atoms": "Hf 0.00 0.00 0.00; O 1.91 0.12 0.77; O -0.06 1.98 0.61; O -2.01 -0.09 0.74; O -0.37 -1.31 1.97; Ru -1.20 2.27 -1.32; Ru -2.58 -0.06 -1.29; Si -1.98 -1.52 1.54; Ru 2.71 0.02 -1.24; Ru 1.41 2.32 -1.24; Ru -1.29 -2.44 -1.30; Ru 1.54 -2.43 -1.15; Si 2.82 -0.94 1.62; O -2.30 -2.68 0.48; Ru -1.22 0.69 -3.30; Ru 0.14 -1.58 -3.24; Si -0.65 3.21 1.55; Ru 1.42 0.72 -3.29; Si 0.46 -1.43 3.41; O 2.93 -2.24 0.65; O 2.02 -1.30 2.99; O -1.83 2.58 2.43; O 0.26 -4.21 0.74; O -2.84 -1.82 2.85; O 0.00 -0.27 4.43; Ru -2.60 -1.61 -3.29; Ru 0.12 3.07 -3.30; O 1.38 1.81 3.90; Ru 2.81 -1.62 -3.21; O 0.52 3.82 2.47; O 4.18 -0.15 2.03; Ru -3.98 2.20 -1.22; O -4.61 0.98 0.53; O 0.09 -2.84 4.03; Ru 4.18 -2.44 -1.02; Si 1.73 3.30 3.40; O -3.15 0.91 3.98; Ru -2.62 3.09 -3.23; Si -3.13 2.40 3.37; Ru -3.97 0.72 -3.29; Si 0.65 1.06 5.12; Ru 2.82 3.05 -3.24; Ru 1.44 -3.96 -3.25; Ru 4.17 0.70 -3.24; Ru -1.24 -3.98 -3.31; Ru -5.25 -0.03 -1.19; Ru 0.11 -0.07 -5.40; Ru 5.59 -0.02 -1.22; O -4.47 2.67 2.53; Ru -1.26 2.28 -5.41; Ru -2.60 -0.06 -5.41; Si -5.51 1.86 1.58; Ru -1.23 -2.40 -5.40; Ru 1.47 2.28 -5.40; Ru 1.46 -2.41 -5.38; Ru 2.81 -0.06 -5.40; Si 5.15 0.02 3.31; O -0.45 1.99 5.84; O 5.66 -2.66 0.51; Si -3.88 -0.02 5.10; Si -0.43 -3.69 5.30; O -3.03 3.46 4.58; O 1.71 0.68 6.25; O 4.71 1.15 4.38; Ru 5.49 -1.62 -3.27; O 1.82 4.25 4.70; O -2.74 -0.60 6.07; O 5.18 -1.42 4.02; O 3.24 -1.38 5.85; O -6.36 0.89 2.56; O -1.68 -2.99 6.02; Ru -3.95 2.28 -5.39; Si 4.41 -2.24 5.18; Ru -6.69 2.34 -1.22; Ru 4.15 -2.41 -5.38; Ru 6.83 -2.39 -1.28; O 0.81 -3.83 6.33; Si 2.70 -0.36 6.97; Si -2.05 -1.74 6.99; Ru -5.31 -0.08 -5.39; Si -0.47 3.19 6.95; Ru -1.25 0.70 -7.53; Ru 1.46 0.70 -7.54; Ru 0.11 -1.65 -7.53; Ru 5.50 -0.07 -5.40; O -0.67 -1.20 7.62; O -4.95 0.84 5.94; Ru 0.10 3.04 -7.52; Ru -2.60 -1.64 -7.52; Ru 2.81 -1.64 -7.51; O 1.00 3.60 7.45; O 1.91 -1.17 8.10; Ru -2.60 3.04 -7.53; Ru -3.96 0.70 -7.54; O 3.90 0.49 7.59; Ru 2.81 3.05 -7.53; Ru -1.25 -3.99 -7.53; Ru 4.16 0.70 -7.52; O 5.53 -2.59 6.28; O -3.73 2.39 7.65; O -1.28 2.82 8.28; Ru -6.65 2.27 -5.39; Si 0.45 -1.20 8.80; Si -5.18 1.97 7.06; O -3.06 -2.15 8.18; Ru 6.86 -2.40 -5.40; Ru 5.51 -1.64 -7.53; Si -2.73 2.55 8.89; Ru 0.11 -0.10 -9.65; Si 1.91 3.51 8.79; Ru -5.30 3.05 -7.53; O 0.17 0.08 9.73; O 1.81 2.11 9.58; Ru -2.60 -0.10 -9.66; Ru -1.24 2.25 -9.68; Ru 1.46 2.25 -9.67; Ru -1.25 -2.43 -9.67; Ru 2.80 -0.10 -9.68; Ru 1.46 -2.44 -9.68; O 0.41 -2.50 9.79; Si 4.95 0.53 8.82; O -2.46 1.33 9.96; O -6.05 1.45 8.28; O -4.56 -0.42 9.63; Ru -3.96 2.25 -9.68; Ru 4.16 -2.44 -9.66; O 4.60 -0.64 9.93; O 3.45 -3.32 9.92; Ru -5.31 -0.09 -9.67; Ru 5.52 -0.09 -9.66; Ru 0.43 -0.12 11.63; Ru -2.27 -0.13 11.62; Ru -0.95 2.15 11.61; Ru -1.24 0.66 -11.78; Ru -0.86 -2.48 11.58; Ru 1.72 -2.49 11.49; Ru 1.81 2.15 11.56; Ru 1.47 0.66 -11.80; Ru 0.12 -1.68 -11.81; Ru -6.65 2.24 -9.68; Ru 3.21 -0.16 11.59; Ru 6.86 -2.45 -9.67; Ru 0.11 3.00 -11.82; Ru -2.59 -1.68 -11.80; Ru 2.81 -1.68 -11.82; Ru -3.59 2.16 11.58; Ru -3.97 0.66 -11.80; Ru -2.61 3.03 -11.81; Ru 4.16 0.69 -11.78; Ru 2.82 3.01 -11.82; Ru -1.26 -4.01 -11.79; Ru -4.92 -0.18 11.56; Ru 4.52 -2.50 11.55; O -7.89 2.34 9.89; Ru 5.80 -0.21 11.64; Ru 5.51 -1.68 -11.77; Ru -5.31 3.02 -11.83; Ru -6.42 2.19 11.58; Ru 7.22 -2.51 11.58"}, "run_times": ["relaxations with the learned potential PET-MAD, which propose the guest's sites, 3 runs (96 to 159 atoms): 143 to 944 s each on 16 vCPUs (AMD EPYC, Intel Xeon).", "r²SCAN relaxation, 5 runs (96 to 159 atoms): 108 to 1,105 s each on 8 vCPUs (AMD EPYC, Intel Xeon).", "r²SCAN single point, with a search for lower electronic states, in the DFT code, 2 runs (96 atoms): 427 to 428 s each on 16 vCPUs (AMD EPYC).", "PBEsol stresses of the perfect crystal, for its lattice, in the DFT code (2 atoms): 13 s on 16 vCPUs (AMD EPYC).", "PBEsol single point, with a search for lower electronic states, in the DFT code, 2 runs (96 atoms): 361 to 481 s each on 8 vCPUs (AMD EPYC).", "RPBE stresses of the perfect crystal, for its lattice, in the DFT code (2 atoms): 13 s on 16 vCPUs (AMD EPYC).", "RPBE single point, with a search for lower electronic states, in the DFT code, 2 runs (96 atoms): 391 to 418 s each on 8 vCPUs (AMD EPYC).", "r²SCAN relaxation, 8 runs (159 to 160 atoms): 18 to 25 s each on one H100.", "r²SCAN relaxation, 9 runs (159 atoms): 349 to 813 s each on 16 vCPUs (AMD EPYC, AMD EPYC 9755, Intel Xeon).", "r²SCAN single point, with a search for lower electronic states, in the DFT code, 2 runs (159 atoms): 54 to 86 s each on one H200.", "r²SCAN single point, with a search for lower electronic states, in the DFT code, 8 runs (159 to 160 atoms): 56 to 87 s each on one H100.", "PBEsol single point, with a search for lower electronic states, in the DFT code, 2 runs (159 atoms): 29 to 47 s each on one H100.", "PBEsol single point, with a search for lower electronic states, in the DFT code, 2 runs (159 atoms): 25 to 33 s each on one H200.", "RPBE single point, with a search for lower electronic states, in the DFT code, 3 runs (159 atoms): 27 to 53 s each on one H100.", "r²SCAN relaxation (159 atoms): 20 s on one H200.", "RPBE single point, with a search for lower electronic states, in the DFT code (159 atoms): 42 s on one H200."]}